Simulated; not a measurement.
{"material": "amorphous Zn₄₂Ge₃₀W₂₀In₈ oxide", "nominal_atomic_percent": {"Ge": 10.95, "In": 2.92, "O": 63.5, "W": 7.3, "Zn": 15.33}, "how_its_cells_were_made": "The learned potential PET-MAD-S 1.6 cooled 6 melts of about 100 atoms (starting temperature 2900 to 3500 K) at 65 to 78 K/ps, with its pressure corrected to DFT's, to 45% of their starting temperature, and then to 300 K in a few ps. VASP, in r²SCAN+rVV10 without spin, then relaxed each glass's atoms and volume at 0 K. Springs kept the hot anions from pairing. So fast a quench leaves more disorder than a real glass has, and the composition may really crystallise or unmix.", "cells": 6, "density": {"method": "The volume that VASP's r²SCAN+rVV10 gave after the learned potential's quench.", "known_error": "It was 4% from the measured density (root mean square) in 45 oxide glasses and dense films.", "g_per_cm3": 5.58}, "thermal_conductivity": {"method": "Calculated by the harmonic theory of Allen and Feldman, in r²SCAN+rVV10 without spin, by our plane-wave PAW DFT code. That relaxed each cell's atoms again at its volume, to 0.003 eV/Å, and found its force constants by perturbation theory, at 500 eV and Γ. They were interpolated to 4×4×4 wavevectors, with the long-ranged forces of the Born charges. A mode's diffusivity sums its couplings to the others by the heat flux, and we gave that sum's delta function a Gaussian's standard deviation of 0.98 to 1.1 meV, which is four spacings of the lower half of the modes. The modes have Bose–Einstein statistics, and the structure is frozen at every temperature. Anharmonicity, the long free paths of sound waves, any electrons' heat and a film's interfaces are left out.", "known_error": "It usually reads low, and it failed its check on films. For about 55 bulk oxide glasses at room temperature, it gave a median 0.8 of the measured value, and 0.65 to 1.1 for eight in ten. About a quarter of those were measured as diffusivities, which we multiplied by our own heat capacities. For 19 oxide and nitride films the median was 0.8 too, but that range was 0.5 to 1.6, and it predicted the changes between one laboratory's films no better than assuming none. In–Zn and In–Ga–Zn oxides read 0.45 to 0.75, and no oxide of Hf or Zr could be checked. Other temperatures are nearly unchecked, and the cold values can be much lower still, as Si₃N₄'s was at 100 K.", "numerical_tests": "In tests on three to fourteen oxide cells each, other k-points, a higher cutoff or HSE06 moved the value at 300 K by under 2%. Twice the atoms moved Al₂O₃'s by 2%, and SiO₂'s by −1 ± 8%. VASP's force constants, with our own sum, agreed within 3% in two cells.", "cautions": ["Some of these results are doubtful; see the notes after them."], "at_300_k_w_per_m_k": 0.603, "its_standard_error_over_the_cells": 0.02, "by_cell_at_300_k_w_per_m_k": {"1": 0.642, "2": 0.577, "3": 0.514, "4": 0.619, "5": 0.625, "6": 0.639}, "thermal_diffusivity_at_300_k_mm2_per_s": 0.261, "by_temperature_w_per_m_k": {"100 K": 0.368, "150 K": 0.467, "200 K": 0.529, "250 K": 0.572, "300 K": 0.603, "400 K": 0.642, "500 K": 0.666, "600 K": 0.68}, "notes_on_the_results": {"cautions": ["In cells 5 and 6, some interpolated modes away from Γ are imaginary, and are left out."]}}, "minimum_thermal_conductivity": {"method": "Cahill and Pohl's formula, for comparison, with the speeds of sound from Voigt's averages of VASP's r²SCAN+rVV10 elastic constants. For those a learned potential proposed how the ions follow a strain.", "known_error": "For about 75 oxides and nitrides, the value at 300 K was a median 1.0 times the measured one, and 0.7 to 1.6 for eight in ten. Such cells' Young's moduli average about a fifth under the measured ones, so the speeds are probably a tenth low.", "longitudinal_and_transverse_speeds_km_per_s": [3.96, 2.14], "at_300_k_w_per_m_k": 0.76, "at_high_temperature_w_per_m_k": 0.81}, "thermodynamics": {"method": "Our harmonic sums over the same r²SCAN+rVV10 modes of our DFT code, at constant volume.", "known_error": "They weren't checked against measurements. They leave out anharmonicity, expansion, the glass transition and the configurational entropy.", "heat_capacity_j_per_g_k": {"100 K": 0.194, "150 K": 0.274, "200 K": 0.333, "250 K": 0.379, "300 K": 0.413, "400 K": 0.46, "500 K": 0.488, "600 K": 0.506}, "vibrational_entropy_at_300_k_j_per_k_and_mole_of_atoms": 21.5, "zero_point_energy_mev_per_atom": 70.0}, "vibrations": {"method": "Our sums over the same harmonic r²SCAN+rVV10 modes and Allen–Feldman diffusivities of our DFT code, with the cells pooled. A participation ratio is 1 where all atoms share a mode's energy equally.", "known_error": "They weren't checked against measurements. In four cells of various glasses, VASP's wavenumbers agreed within about 5 cm⁻¹ (root mean square). So small a cell describes the lowest band poorly, and overstates a localised mode's participation ratio.", "columns": ["per cent of the modes", "their mean diffusivity in mm²/s", "per cent of the conductivity at 300 K", "their mean participation ratio at Γ", "per cent of the infrared intensity at Γ, by the Born charges of every cell"], "by_wavenumber_per_cm": {"0 to 100": [12.8, 0.444, 28.9, 0.29, 1.0], "100 to 200": [20.1, 0.326, 32.3, 0.37, 5.1], "200 to 300": [16.1, 0.24, 17.7, 0.39, 8.6], "300 to 400": [13.0, 0.182, 9.7, 0.31, 9.7], "400 to 500": [9.8, 0.129, 4.5, 0.18, 12.8], "500 to 600": [6.9, 0.102, 2.1, 0.12, 10.2], "600 to 700": [3.7, 0.084, 0.7, 0.06, 11.4], "700 to 800": [7.2, 0.142, 1.9, 0.12, 22.8], "800 to 900": [6.9, 0.172, 1.8, 0.13, 13.1], "900 to 1000": [3.1, 0.077, 0.3, 0.06, 4.8], "1000 to 1100": [0.6, 0.009, 0.0, 0.03, 0.4]}}, "dielectric_response": {"method": "Perturbation theory in r²SCAN+rVV10 by our DFT code, on a shifted 2×2×2 mesh, with the ions' part from the harmonic modes at Γ. One soft mode can dominate that part in a cell, so these are medians over every cell.", "known_error": "These weren't themselves checked against measurements. In 356 oxide cells both constants were a median 2% above those of a method in VASP, whose static constant erred by about 25% against measured oxides. That one was 1.6 to 1.8 times too high for five of nine films with much La or Zr, and only 0.4 to 0.6 of the four highest measured constants, those of Nb₂O₅, SrTa₂O₆, LaLuO₃ and a bismuth borate.", "electronic_dielectric_constant": 3.62, "static_dielectric_constant": 11.2, "mean_born_charges_e": {"Ge": 3.44, "In": 3.39, "O": -1.89, "W": 5.06, "Zn": 2.27}}, "run_times": ["r²SCAN+rVV10 relaxation, perturbation theory with a field and Allen–Feldman sums in our DFT code, 6 runs (96 to 102 atoms): 606 to 677 s each on 16 vCPUs (AMD EPYC)."]}